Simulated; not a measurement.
{"formula": "Cs6WP4", "space_group": "P6_3mc", "property": "electric field gradients and quadrupole couplings", "method": {"name": "r²SCAN+rVV10", "program": "dft", "known_error": "In our tests on 74 crystals, 83 quadrupole couplings of various elements lay typically 10% from the measured ones, and within 25% four times in five, though small ones can be far off."}, "notes": ["The gradients are for atoms at rest. Vzz is the tensor's principal value of largest size. A coupling is the size of eQVzz/h, for the isotope's tabulated quadrupole moment Q (Stone, IAEA, INDC(NDS)-0833, 2021). A site's number counts its element's sites in the structure's order.", "Spin–orbit coupling is left out, which can move the gradients at and beside W. In our tests it moved some heavy elements' by next to nothing, and Bi's in Bi₂Se₃ by over half.", "We haven't compared a gradient at W with measurement, so the known error doesn't cover it."], "caution": "The crystal's structure or ground state is in some doubt; see the notes after the results.", "values": {"sites": {"Cs1": {"Vzz_1e21_V_per_m2": 7.89, "asymmetry": 0.25, "Vzz_axis": "at 43° to its shortest bond (to P)", "isotope": "133Cs", "quadrupole_coupling_size_MHz": 0.655, "highest_NQR_line_MHz": 0.139}, "Cs2": {"Vzz_1e21_V_per_m2": -14.2, "asymmetry": 0.18, "Vzz_axis": "at 36° to its shortest bond (to P)", "isotope": "133Cs", "quadrupole_coupling_size_MHz": 1.18, "highest_NQR_line_MHz": 0.252}, "W": {"Vzz_1e21_V_per_m2": 2.86, "asymmetry": 0.0}, "P1": {"Vzz_1e21_V_per_m2": -2.83, "asymmetry": 0.0}, "P2": {"Vzz_1e21_V_per_m2": -2.03, "asymmetry": 0.5}}}, "structure": {"cell": {"a": 10.654, "c": 8.671}, "sites": [["Cs", "6c", 0.1454, 0.8546, 0], ["Cs", "6c", 0.4623, 0.5377, 0.3095], ["W", "2b", "1/3", "2/3", 0.7097], ["P", "2b", "1/3", "2/3", 0.9756], ["P", "6c", 0.2139, 0.7861, 0.6261]], "relaxed_in": "r²SCAN+rVV10", "starting_structure": "a calculated one from the Alexandria database"}, "ground_state": {"method": "r²SCAN+rVV10", "program": "dft", "energy_above_hull_meV_per_atom": 0, "magnetic_order": "none"}, "notes_on_the_results": {"notes": ["The remaining notes are on the crystal's structure and ground state.", "At its size, the gap in r²SCAN+rVV10 is typically 20 to 40% too narrow, by our tests, and can be under half the real one."]}, "run_times": {"this_property": ["r²SCAN+rVV10 single point with electric field gradients (22 atoms, 80 k-points): 23 s on 16 vCPUs (AMD EPYC)."]}}